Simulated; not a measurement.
{"formula": "LiAgBaF6", "space_group": "P312", "property": "magnetic ordering temperature, exchange couplings and magnons", "method": {"name": "r²SCAN fit to collinear orders' energies, with a classical Monte Carlo", "program": "The DFT code and UppASD 6.0.2", "known_error": "Our tests had too few crystals with such spins to give its error."}, "notes": ["These values belong to the calculated collinear order, which may well not be the real one, and another order would have others.", "The couplings are from the energies of collinear orders, with the relaxed crystal held. 16 runs were made, in cells of up to 36 atoms. The k-meshes have 16 to 48 points.", "The model leaves out anisotropy, which can hold a collinear order against a small gain.", "The Curie–Weiss temperature is much rougher than an ordering temperature, and can have the wrong sign where couplings compete.", "A coupling's neighbours are the number of such pairs that an atom of its first site has, on average.", "With the same couplings, quantum spins S would have mean-field and Curie–Weiss temperatures (S + 1)/S times as large as these classical ones.", "The remaining notes are on the crystal's structure and ground state.", "r²SCAN can choose the wrong magnetic order, or give one to a crystal that really has none."], "caution": "Some of these results are doubtful; see the notes after them.", "structure": {"cell": {"a": 5.381, "c": 5.642}, "sites": [["Li", "1a", 0, 0, 0], ["Ag", "1c", "1/3", "2/3", 0], ["Ba", "1f", "2/3", "1/3", 0.5], ["F", "6l", 0.037, 0.3285, 0.206]], "relaxed_in": "r²SCAN", "starting_structure": "a calculated one from the Alexandria database"}, "values": {"neel_temperature_K": null, "mean_field_temperature_K": null, "curie_weiss_temperature_K": -4.6, "model_keeps_the_order": false, "magnon_bandwidth_meV": null, "mean_spins_with_what_they_induce_μB": {"Ag": 2.0}, "chief_couplings": [{"pair": "Ag–Ag", "distance_Å": 5.38, "neighbours": 6, "spins": "67% opposed", "J_meV": -0.18}, {"pair": "Ag–Ag", "distance_Å": 5.64, "neighbours": 2, "spins": "parallel", "J_meV": -0.01}, {"pair": "Ag–Ag", "distance_Å": 7.8, "neighbours": 6, "spins": "67% opposed", "J_meV": -0.02}, {"pair": "Ag–Ag", "distance_Å": 7.8, "neighbours": 6, "spins": "67% opposed", "J_meV": 0.01}]}, "ground_state": {"method": "r²SCAN", "program": "dft", "energy_above_hull_meV_per_atom": 50, "magnetic_order": "antiferromagnetic"}, "notes_on_the_results": {"notes": ["They are fitted to E = −Σ J e·e over pairs of unit vectors, so a positive J favours parallel spins. There are 5 couplings, out to 9.3 Å, which take in those of longer bonds. Of the couplings, 1 is too small to tell from none, and taken as none. The fit misses the energies by 0.00 meV per spin, where those energies span 0.84 meV per spin. Divalent silver is like divalent copper, for which KCuF₃ came out over four times too warm, and it has hardly been tested here. One of the orders lies 0.06 meV per spin below the calculated order.", "All of one atom's couplings add up to: Ag +0.37 meV. In such a sum each counts as positive where it favours this order. In the model, parallel spins lie 0.77 meV per spin above this order, with the structure held.", "Cooled in UppASD, the model ends in a spiral or canted state, 0.17 meV per spin below this order. That gain is 48.2% of the cooled state's energy. In that state the Ag–Ag pairs at 5.38 Å that are parallel in this order have a mean cosine of −0.50, and the Ag–Ag pairs at 5.38 Å that are opposed in this order have a mean cosine of −0.50.", "In a classical Monte Carlo (UppASD) the cooled state orders at 1.6 K, against 2.7 K in mean field. Since that state isn't the collinear order that was calculated, neither of its temperatures is given as a value.", "The remaining notes are on the crystal's structure and ground state.", "Without a U, the gap in r²SCAN of a compound with moments on an open d shell can be several times too narrow."]}, "run_times": {"this_property": ["r²SCAN single point, 6 runs (18 atoms, spin-polarised): from 27 s (48 k-points) to 39 s (36 k-points) on 4 vCPUs (Intel Xeon), summing to 3.5 min.", "r²SCAN single point, 10 runs (36 atoms, spin-polarised): from 12 s (20 k-points) to 36 s (16 k-points) on 16 vCPUs (Intel Xeon), summing to 3.5 min.", "UppASD, classical Heisenberg Monte Carlo temperature scan with the model's ground state (2 spins and 20 couplings per cell, supercells of some thousands of spins): 41 s on 16 vCPUs (AMD EPYC).", "Together these used 80 vCPU-minutes."]}}